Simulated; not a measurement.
{"formula": "KZnSnTe3", "space_group": "P2_1/m", "property": "plasma frequency and Fermi velocity", "method": {"name": "r²SCAN+rVV10", "program": "The DFT code and BoltzTraP2 26.3.1", "known_error": "In our tests on 28 metals, its plasma frequencies missed the measured ones by 13% in the median and were mostly too high, most of all in the magnets Fe and FeSn, at 1.7 and 2.6 times the measured."}, "notes": ["BoltzTraP2 interpolated the bands from 385 irreducible k-points. The sums over the Fermi surface are at 300 K, without spin–orbit coupling. The plasma frequency is Drude's, unscreened. All electrons are taken to have one mean free path λ, which isn't calculated. Correlations that make electrons heavier are left out."], "caution": "Some of these results are doubtful; see the notes after them.", "values": {"plasma_frequency_eV": 1.9, "rms_fermi_velocity_1e5_m_per_s": 4.01, "resistivity_times_mean_free_path_1e-16_ohm_m2": 55.4, "lowest_plasma_frequency_eV": 0.51, "highest_plasma_frequency_eV": 3.15, "resistivity_times_mean_free_path_along_best_axis_1e-16_ohm_m2": 20.0, "resistivity_times_mean_free_path_along_worst_axis_1e-16_ohm_m2": 781}, "structure": {"cell": {"a": 9.765, "b": 4.216, "c": 10.155, "beta": 106.04}, "sites": [["K", "2e", 0.196, 0.25, 0.2461], ["Zn", "2e", 0.0771, 0.25, 0.6054], ["Sn", "2e", 0.6623, 0.25, 0.1231], ["Te", "2e", 0.1145, 0.25, 0.874], ["Te", "2e", 0.5396, 0.25, 0.8247], ["Te", "2e", 0.7941, 0.25, 0.4694]], "relaxed_in": "r²SCAN+rVV10", "starting_structure": "a calculated one from the Alexandria database"}, "ground_state": {"method": "r²SCAN+rVV10", "program": "dft", "energy_above_hull_meV_per_atom": 69, "magnetic_order": "none"}, "notes_on_the_results": {"notes": ["The plasma frequency is 3.15 eV along b, 0.79 at 7° from the normal to the bc plane and 0.51 at 7° from c, with a root mean square of 1.90. On their own k-mesh, these sums have 0.29 states per eV and atom at the Fermi level.", "The resistivity times λ is 20.0 × 10⁻¹⁶ Ω m² along b, 343 at 7° from the normal to the bc plane and 781 at 7° from c, with a harmonic mean of 55.4.", "Its free electrons move almost only along one direction. Such a metal often opens a gap by a Peierls distortion, which needs a larger cell or less symmetry than the relaxation allows."]}, "run_times": {"this_property": ["r²SCAN+rVV10 single point with band energies, 5 runs (12 atoms, 120 k-points): from 11 s (bands at 56 k-points) to 34 s (bands at 320 k-points) on 16 vCPUs, summing to 1.7 min.", "BoltzTraP2, band interpolation and Boltzmann transport, 3 runs (12 atoms, 3 bands): from 2 s (150 irreducible k-points) to 3 s (56 irreducible k-points) on 4 vCPUs (Intel Xeon), summing to 7 s.", "Together these used 28 vCPU-minutes."]}}